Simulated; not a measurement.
{"formula": "RbAuBr3", "space_group": "C2/m", "property": "band gap under pressure", "method": {"name": "r²SCAN+rVV10, from cells of slightly less and more volume with the shape and atoms relaxed, at 0 K", "program": "dft", "known_error": "In our tests of r²SCAN on nine mostly stiff crystals without moments, the gap's dE/d ln V was on average 1.0 eV from the measured one and its dE/dP 7 meV per GPa, though a soft crystal's error per GPa can be many times that."}, "notes": ["The slopes leave out spin–orbit coupling, which can change them."], "caution": "The crystal's structure or ground state is in some doubt; see the notes after the results.", "values": {"gap_slope_with_pressure_meV_per_GPa": -293, "gap_slope_with_log_volume_eV": 5.3, "least_direct_gap_slope_with_log_volume_eV": 5.23, "hydrostatic_bulk_modulus_GPa": 18.1}, "structure": {"cell": {"a": 12.755, "b": 7.342, "c": 8.022, "beta": 120.34}, "sites": [["Rb", "4i", 0.2346, 0, 0.7326], ["Au", "2a", 0, 0, 0], ["Au", "2d", 0, 0.5, 0.5], ["Br", "4i", 0.221, 0, 0.1534], ["Br", "8j", 0.0308, 0.2618, 0.3083]], "relaxed_in": "r²SCAN+rVV10", "starting_structure": "a calculated one from the Materials Project"}, "ground_state": {"method": "r²SCAN+rVV10", "program": "dft", "energy_above_hull_meV_per_atom": 0, "band_gap_eV": 0.43, "band_gap_with_spin_orbit_eV": 0.39, "magnetic_order": "none"}, "notes_on_the_results": {"notes": ["With 2% less and more volume (steps of 0.02 in ln V), and the shape and atoms relaxed, the pressure changes by +0.39 and −0.33 GPa, which is a bulk modulus of 18.1 GPa. Each 1% of volume changes a by 0.16%, b by 0.17% and c by 0.51%, and the angles too.", "The r²SCAN+rVV10 gap changes by −108 meV when squeezed and by +104 meV when stretched, so dE/d ln V is 5.30 eV and dE/dP is −293.1 meV per GPa.", "The least direct gap changes by −106 meV when squeezed and by +103 meV when stretched, so its dE/d ln V is 5.23 eV and its dE/dP is −288.7 meV per GPa.", "The remaining notes are on the crystal's structure and ground state.", "In r²SCAN+rVV10, a gap as narrow as this crystal's is often half the real one, or less."]}, "run_times": {"this_property": ["r²SCAN+rVV10 relaxation in a fixed cell, 7 runs (10 atoms, 120 k-points): from 7 s (1 step) to 16 s (4 steps) on 16 vCPUs (AMD EPYC), summing to 85 s.", "r²SCAN+rVV10 single point with band energies, 3 runs (10 atoms, 72 k-points, bands at 52 k-points): 8 s each on 16 vCPUs (AMD EPYC), summing to 24 s.", "Together these used 29 vCPU-minutes."]}}